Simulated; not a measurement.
{"formula": "AgIn2AsTe2", "space_group": "I-4m2", "property": "effective masses", "method": {"name": "r²SCAN+rVV10 without spin–orbit coupling or phonons, as the bare bands' conductivity masses, averaged over each edge's carriers at 300 K", "program": "The DFT code and BoltzTraP2 26.3.1"}, "notes": ["A carrier's mass is the harmonic mean over directions.", "The distance to the next band is the least at one k-point, among the states within 0.1 eV of the edge.", "A density-of-states mass gives the effective density of states at 300 K, and can lie under the conductivity mass where a band isn't parabolic.", "Spin–orbit coupling on its heavy atoms can change the masses markedly.", "Spin–orbit coupling splits a degenerate valence top, and can make the holes' density-of-states mass lighter.", "The remaining notes are on the crystal's structure and ground state.", "r²SCAN+rVV10 puts Cu's and Ag's filled d levels too high, so such a compound's gap is typically 0.6 to 1.1 eV too narrow, and can close.", "With spin–orbit coupling a gap in r²SCAN+rVV10 is usually too narrow, so it needn't be nearer the real one than the gap without."], "caution": "Some of these results are doubtful; see the notes after them.", "values": {"electron_mass_mₑ": 0.035, "electron_masses_by_direction_mₑ": {"in the ab plane": 0.029, "along c": 0.053}, "electron_density_of_states_mass_mₑ": 0.029, "effective_density_of_conduction_states_at_300_K_per_cm3": 1.2e+17, "conduction_bottom_at": "Γ", "distance_to_the_next_conduction_band_eV": 1.45, "hole_mass_mₑ": 0.43, "hole_masses_by_direction_mₑ": {"in the ab plane": 0.38, "along c": 0.6}, "hole_density_of_states_mass_mₑ": 1.1, "effective_density_of_valence_states_at_300_K_per_cm3": 2.9e+19, "valence_top_at": "Γ", "distance_to_the_next_valence_band_eV": 0.0}, "structure": {"cell": {"a": 4.424, "c": 19.357}, "sites": [["Ag", "2a", 0, 0, 0], ["In", "4e", 0, 0, 0.326], ["As", "2c", 0, 0.5, 0.25], ["Te", "4f", 0, 0.5, 0.585]], "relaxed_in": "r²SCAN+rVV10", "starting_structure": "a calculated one, made by putting other elements into a structure from the Materials Project or the Crystallography Open Database and relaxing it with the learned potential PET-OMat"}, "ground_state": {"method": "r²SCAN+rVV10", "program": "dft", "energy_above_hull_meV_per_atom": 12, "magnetic_order": "none"}, "notes_on_the_results": {"notes": ["Two bands meet at the valence top.", "Spin–orbit coupling may invert these bands, which would make these masses false.", "The gap of these bands, 0.12 eV, is well under HSE06's with spin–orbit coupling, 0.32, so a light band's mass is probably too light."], "on_the_method": {"known_error": "These bands' gap is far from HSE06's, which our tests don't cover, and a light band's mass can then be off by a factor of two or more."}}, "run_times": {"this_property": ["r²SCAN+rVV10 single point with band energies (6 atoms, 147 k-points, bands at 48 k-points): 35 s on 4 vCPUs (Intel Xeon).", "r²SCAN+rVV10 single point with band energies, 5 runs (6 atoms, 147 k-points): from 8 s (bands at 140 k-points) to 19 s (bands at 253 k-points) on 16 vCPUs, summing to 72 s.", "BoltzTraP2, band interpolation and Boltzmann transport (6 atoms, 4 bands, 661 irreducible k-points): 21 s on 4 vCPUs (Intel Xeon).", "Together these used 23 vCPU-minutes."]}}